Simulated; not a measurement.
{"formula": "EuNi2Cu3", "space_group": "P6/mmm", "property": "Mössbauer parameters", "of": {"nucleus": "151Eu"}, "method": {"name": "r²SCAN", "program": "dft", "known_error": "In our tests its isomer shifts missed 26 measured ones by 1.3 mm/s on average, of a range of 14."}, "notes": ["The parameters are for atoms at rest. Velocities are for the γ ray of 21.54 keV. The coupling is eQVzz, for the ground level's tabulated quadrupole moment Q of +903 mb (Stone, IAEA, INDC(NDS)-0833, 2021).", "The isomer shift is against EuF₃, from the density at the nucleus by a straight line that is fitted to the measured shifts of 26 sites. It spreads the shifts of Eu(II) about half as widely again as they are measured. For Eu(III) it has held only in oxides and a fluoride. Beside Cl and Br, r²SCAN left that ion partly divalent, and its shift 4 mm/s too low. We haven't compared this nucleus's calculated couplings with measured ones.", "Spin–orbit coupling is left out, which can move the gradients at and beside Eu. In our tests it moved some heavy elements' by next to nothing, and Bi's in Bi₂Se₃ by over half.", "The gradients are those of the magnetic state, whose order, uneven filling of the orbitals or slight distortion can give a site a gradient or an asymmetry that the structure's symmetry forbids.", "In a metal, Eu that is really trivalent or of intermediate valence can come out too nearly divalent, with a shift that is several mm/s too low.", "The remaining notes are on the crystal's structure and ground state.", "r²SCAN puts Eu's filled 4f levels too high, which narrows the gap of a compound of divalent Eu or closes it, and its volume can be 5% too small. It also binds trivalent Eu too weakly, by about 0.6 eV for each Eu atom beyond its usual error, in our test against measurement.", "r²SCAN can choose the wrong magnetic order in a metal."], "caution": "The crystal's structure or ground state is in some doubt; see the notes after the results.", "values": {"sites": {"Eu": {"isomer_shift_mm_per_s": -3.4, "quadrupole_coupling_mm_per_s": 7.08, "Vzz_1e21_V_per_m2": 5.63, "asymmetry": 0, "Vzz_axis": "along c"}}}, "structure": {"cell": {"a": 4.996, "c": 3.985}, "sites": [["Eu", "1a", 0, 0, 0], ["Ni", "2c", "1/3", "2/3", 0], ["Cu", "3g", 0.5, 0, 0.5]], "relaxed_in": "r²SCAN", "starting_structure": "a calculated one from the Open Quantum Materials Database"}, "ground_state": {"method": "r²SCAN", "program": "dft", "energy_above_hull_meV_per_atom": 26, "magnetic_order": "ferromagnetic"}, "notes_on_the_results": {"notes": ["No hyperfine field is given, since in our tests at Eu and Gd its contact part was 3 to 8 times the whole measured field.", "The remaining notes are on the crystal's structure and ground state.", "Another structure of this formula, one built by analogy with a form of LaCu₃Al₂, in space group Cmmm, lies 22 meV per atom below the crystal."]}, "run_times": {"this_property": ["r²SCAN single point with electric field gradients, 2 runs (6 atoms, spin-polarised): 48 s (6,069 k-points) and 57 s (2,704 k-points) on 16 vCPUs."]}}